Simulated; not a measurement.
{"formula": "LaFeC2", "space_group": "P4_1", "property": "magnetic moments under pressure", "method": {"name": "r²SCAN, from cells of slightly less and more volume with the shape and atoms relaxed, at 0 K", "program": "dft", "known_error": "In our tests of r²SCAN on three strongly magnetic metals, the net moment's fall with pressure was within 12% of the measured one in two of them, but three times too small in YFe₂, and in 29 crystals whose d ln m/d ln V was 1 or more, another meta-GGA found no magnetic order in half, and typically differed by a factor of two in the rest."}, "notes": ["The remaining notes are on the crystal's structure and ground state.", "r²SCAN puts the magnetic metals Cr, Fe and Co too low in energy beside many of their compounds, so one that has been made can seem unstable, most of all where that element is among its competing phases.", "r²SCAN can give a metal moments that are too large, or that the real one lacks, and can choose the wrong order."], "caution": "The crystal's structure or ground state is in some doubt; see the notes after the results.", "structure": {"cell": {"a": 3.896, "c": 14.724}, "sites": [["La", "4a", 0.149, 0.1551, 0], ["Fe", "4a", 0.3494, 0.3776, 0.3975], ["C", "4a", 0.1347, 0.3493, 0.6087], ["C", "4a", 0.3454, 0.3576, 0.5321]], "relaxed_in": "r²SCAN", "starting_structure": "a calculated one from the Alexandria database"}, "values": {"log_moment_slope_with_log_volume": 1.38, "hydrostatic_bulk_modulus_GPa": 136}, "ground_state": {"method": "r²SCAN", "program": "dft", "energy_above_hull_meV_per_atom": 42, "magnetic_order": "antiferromagnetic"}, "notes_on_the_results": {"notes": ["With 2% less and more volume (steps of 0.02 in ln V), and the shape and atoms relaxed, in the same magnetic order, the pressure changes by +2.85 and −2.59 GPa, which is a bulk modulus of 136 GPa. Each 1% of volume changes a by 0.36% and c by 0.28%.", "The integral of the spin density's size, which is 0.58 μB per atom, changes by −2.78% when squeezed and by +2.74% when stretched, so d ln m/d ln V is 1.38.", "The remaining notes are on the crystal's structure and ground state.", "Another structure of this formula, one built by analogy in space group Amm2, lies 13 meV per atom below the crystal."]}, "run_times": {"this_property": ["r²SCAN relaxation in a fixed cell, 5 runs (16 atoms, 392 k-points, spin-polarised): from 1.7 min (2 steps) to 6.8 min (4 steps) on 16 vCPUs, summing to 17 min."]}}